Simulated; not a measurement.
{"formula": "Na3AsS3", "space_group": "P2_13", "property": "point defect", "of": {"defect": "interstitial Na"}, "method": {"name": "r²SCAN supercell at one k-point, searched from several starting structures in PBEsol, corrected for its size, and set against HSE06's band edges", "program": "VASP 6.6.1, with our DFT code for the band edges and the permittivity, and pydefect 0.10.1 for the correction"}, "notes": ["Charges from +1 to −1 were calculated, in a supercell of 56 atoms whose images lie 12.1 Å apart. There, at one mean-value k-point, away from Γ, VASP relaxed seven defect structures with PBEsol, and then, with r²SCAN, the best at each charge that the defect held. A relaxation stops, often at its first step in the second functional, once it is predicted to gain under 4 meV more in the first or 8 meV in the second, and that gain is counted. One that runs out of steps may have up to 50 meV left. The size correction (after Kumagai and Oba) uses a static permittivity of 9.9.", "Only its likeliest places were calculated, so a lower one may have been missed. Only the nearest neighbours are listed, so longer bonds may be left out. HSE06 often makes so wide a gap too narrow, by a few tenths of an eV or, in the widest, by over 2 eV, so levels may lie further from one edge or both than is given, and one just inside the true gap may be missed. The edges' error also passes into the formation energies of charged states, and of those with a shallow or localised carrier.", "The remaining notes are on the crystal's structure and ground state.", "The gap in r²SCAN is typically 20 to 30% too narrow, by our tests."], "caution": "Some of these results are doubtful; see the notes after them.", "structure": {"cell": {"a": 8.533}, "sites": [["Na", "4a", 0.0814, 0.0814, 0.0814], ["Na", "4a", 0.3115, 0.3115, 0.3115], ["Na", "4a", 0.8183, 0.8183, 0.8183], ["As", "4a", 0.5278, 0.5278, 0.5278], ["S", "12b", 0.0016, 0.2245, 0.3948]], "relaxed_in": "r²SCAN", "starting_structure": "a measured one from the Crystallography Open Database"}, "values": {"host_band_gap_eV": 3.43, "stable_charges": [1, 0], "further_charges_may_be_stable": true, "transition_levels": [{"charges": "+1/0", "above_valence_band_eV": 2.18, "below_conduction_band_eV": 1.25}], "formation_energy_with_fermi_level_at_valence_band_top_eV": {"+1": -0.19, "0": 1.99}, "formation_energy_with_fermi_level_in_mid_gap_eV": 1.52, "growth_for_these_energies": {"favours_the_defect": "most", "chemical_potentials_from_elements_at_0_K_eV": {"Na": -1.45}, "in_equilibrium_with": ["elemental As", "solid Na₂S from the Materials Project"]}, "opposite_growth": {"chemical_potentials_from_elements_at_0_K_eV": {"Na": -1.99}, "in_equilibrium_with": ["solid Na₃AsS₄ (structure by analogy)", "solid NaAsS₂ from the Materials Project"], "adds_to_formation_energy_eV": 0.55}, "unpaired_electrons": {"+1": 0, "0": 1}, "capture_of_a_carrier": {"charge_before": 0, "captures": "hole", "zero_phonon_line_eV": 2.18, "relaxation_energy_eV": 1.57, "mean_phonon_energy_meV": 13, "huang_rhys_factor": 125.2, "classical_barrier_to_nonradiative_capture_eV": 0.06, "emission_peak_if_radiative_eV": null, "emission_width_at_300_K_eV": null}}, "ground_state": {"method": "r²SCAN", "program": "our DFT code", "energy_above_hull_meV_per_atom": 0, "magnetic_order": "none"}, "notes_on_the_results": {"notes": ["Aligned by the mean electrostatic potential, HSE06's valence-band top lies 0.34 eV below r²SCAN's, and its conduction-band bottom 0.21 eV above r²SCAN's, whose gap is 2.88 eV with the supercell's settings. Unless it is said below, a deep level stays put while those edges move, so its depth changes by that edge's shift.", "At a charge of +1, it has 4 S at 2.61 to 2.89 Å, 1 As at 2.76 Å and 3 Na at 2.87 to 2.99 Å, and one Na atom has moved 1.1 Å away from it. At a charge of 0, with one unpaired electron and 59% of the atoms' spin on one As, it has 4 S at 2.63 to 2.80 Å, 3 Na at 2.84 to 3.01 Å and 1 As at 2.86 Å, and one As atom has moved 0.9 Å away from it. At a charge of −1, it has 5 S at 2.64 to 3.10 Å, 1 As at 2.73 Å and 3 Na at 2.79 to 3.20 Å, and one S atom has moved 1.2 Å away from it.", "From its element at 0 K, whatever else that would form, it costs 1.45 eV less.", "At a charge of 0 the defect can capture a hole from the valence-band top, which frees 2.18 eV. The atoms then move, by 9.0 amu^½ Å in mass-weighted distance, and give 1.57 eV to phonons, so the emission peaks at 0.61 eV. Of that relaxation, 0.19 eV is the correction for the cell's size, mostly for the ions' polarisation beyond it. The motion and its forces are only those within the cell. By the forces that set off that motion, the phonons' mean energy is 13 meV, and so the Huang–Rhys factor is 125. That makes the band 0.33 eV wide at half its height in the cold, and 0.68 eV at 300 K. The two states' parabolas cross 0.06 eV up, which is the classical barrier to capture without light. Any error in HSE06's gap passes into these energies. Stiff modes rule the phonons' mean energy, so the Huang–Rhys factor is a lower bound. By these energies so much of what the capture frees goes to phonons that it would hardly give light, so its peak and width are only for information. The hole is taken from its band's edge, though by this method it first traps itself in this crystal, by 0.67 eV, which would lower the zero-phonon line by as much. In our tests in GaN, this method's emission peaks were 0.15 to 0.9 eV too low.", "At a charge of −1 the defect has more electrons than its kind usually holds. The extra electrons may be trapped on the host's atoms beside it, and no run shows whether they would be lower if trapped far away.", "A charge more negative than 0 would be unusual for this defect, and isn't counted. Whether a charge more negative than 0 is stable isn't known, since that turns on an energy that this method can't give.", "These numbers aren't settled, and are only for information. With the Fermi level at the valence-band top, the formation energy came out at 4.39 eV at a charge of −1. Counted from the valence-band top, the runs put the level (0/−1) at 2.40 eV.", "With the Fermi level less than 0.19 eV above the valence-band top its energy is below zero, so it would form until it had pushed the Fermi level back.", "The remaining notes are on the crystal's structure and ground state.", "Learned potentials relaxed some other structures of this formula and put them higher, and DFT didn't calculate them, so one may still be lower."], "on_the_method": {"known_error": "This sort of defect wasn't checked systematically, but donors' levels deeper than 0.1 eV were 0.4 eV from measured ones on average, and anion vacancies' 0.6 eV; formation energies were 0.5 eV off for Schottky and Frenkel pairs, nearly all in halides, and a like calculation of neutral oxygen vacancies was 0.8 eV off."}}, "run_times": {"this_property": ["Our DFT code, r²SCAN single point (28 atoms, 3×3×3 k-mesh): 9 s on 4 vCPUs (Intel Xeon 6975P-C).", "Our DFT code, HSE06 single point with band energies (28 atoms, 3×3×3 k-mesh, bands at 2 k-points): 3.1 min on 16 vCPUs (Intel Xeon).", "Our DFT code, r²SCAN single point with band energies (28 atoms, 32 k-points, bands at 4 k-points): 14 s on 4 vCPUs (AMD EPYC).", "Our DFT code, r²SCAN DFPT Γ-point phonons, permittivity and Born charges with their ground state (28 atoms, 32 k-points, further k-points of its own for the field's response): 88 s on 16 vCPUs (AMD EPYC).", "pydefect, finite-size charge corrections, 9 runs: 3 to 4 s each on 4 vCPUs (AMD EPYC), summing to 33 s.", "Its runs, timed or not, include those on the perfect crystal, and any on an element, but not those behind its hull of competing phases."]}}